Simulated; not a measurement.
{"material": "amorphous SiO₂/largely crystalline HfO₂ with an oxide layer of Nb", "family": "dipole layers between amorphous silica and largely crystalline hafnia", "design": {"dopant": "Nb", "codopant": null, "share": 50}, "added_cations_1e14_per_cm2": {"Nb": 7.26}, "method": "Learned potentials made this structure. NEP89 quenched the two films, and PET-MAD relaxed them, and then, with every mass set to 25 u, melted the middle of the stack at 5000 K, held it at 3200 K for 4.5 ps, cooled it to 1400 K in 9 ps and then to 100 K, and relaxed it. r²SCAN at 500 eV (PAW, Γ point, dipole correction) then relaxed it for up to 12 steps, towards 0.12 eV/Å. Atoms tagged 0 stayed where the potentials put them, and those tagged 2 moved as one body. The undoped stacks' and crystalline oxides' values were calculated beforehand in the DFT code, with the same PAW files. A threshold shift is the vacuum step of a blank, which is the same stack with a layer of HfO₂, less this stack's.", "check_against_measurements": "This method missed its check: for six elements, differences between mean shifts were 0.32 V off, where 0.25 was allowed and predicting no change gives 0.44. That supports a large change's direction, and not its size. The other quantities are unchecked. No measured shift was compared for Nb.", "limits": "There is no silicon channel, gate metal or fixed charge, and the layer was put at the interface by hand. The potentials have no explicit long-range electrostatics. PET-MAD's energies favour large dipoles more than r²SCAN's do, so it probably exaggerates differences between layers. The slab's free faces can set its gap. The melt's height is fixed by an assumed volume for each oxide, which the added thickness mostly repeats.", "note": "This is one small glass. Its step scatters from glass to glass by 0.6 to 1.2 V, depending on the layer, so only the mean of many is a prediction. A state's shares are as the DFT code divides it among the atoms, and another division would give other shares.", "zero_of_the_shifts": "The blank only adds HfO₂ to HfO₂, which should shift nothing, yet its vacuum step lies 0.26 ± 0.05 V from that of the stack with no layer, for an unknown cause. So the zero of these shifts is unsure by about that much, and those from the blank were mostly more negative than the measured ones. This layer's mean shift is negative from the blank and positive from the stack with no layer, so the calculation doesn't show which way it moves a threshold.", "threshold_shift_of_all_cells_V": {"mean": -0.194, "standard_error": 0.054, "cells": 128, "mean_from_the_stack_with_no_layer": 0.071}, "r2SCAN": {"vacuum_step_hafnia_less_silica_eV": -0.953, "slab_gap_eV": 2.911, "highest_filled_state_shares": {"O": 0.96, "Si": 0.0, "Hf": 0.04, "Nb": 0.0}, "lowest_empty_state_shares": {"O": 0.3, "Si": 0.01, "Hf": 0.0, "Nb": 0.69}, "threshold_shift_V": -0.905, "largest_force_left_eV_per_angstrom": 0.418, "dopants": {"Nb": {"effective_coordination_number": 4.6, "oxygen_bond_angstrom": 1.912, "share_of_its_oxygens_on_Si": 0.37, "share_of_its_oxygens_on_Hf": 0.49}}, "Si_O_Si_bridges": 41, "oxygens_on_one_Si": 14, "O_O_bonds": 0}, "structure_from_the_learned_potentials": {"cell_angstrom": [10.5, 10.5, 30.0], "elements": "O O Si O Si O O O O O Si Si O O O O O O O Si O O Si O O O O O Si O O O O Si O Si O Si O O Si O O O Si O O O Si O Si Si Si Si Si O O O O O O O O O Si Si Si Si O Si O Si Hf O O O Hf Hf O O O O O O Hf Hf O O O O O O O O O O O O O O O Hf Hf O O Hf Hf O O Hf Hf O O O Hf O O Hf Hf Hf O Hf O O O O O Hf O O Hf Hf O Hf O O O O Hf Hf O O Hf Hf O O O Nb O O O O Nb O Nb O O Nb O O O Nb O O O Nb O O O Nb O Nb", "tags": "0001001101111000001110110011010100000101011001001011111111001111100000001122122121212221211112212222221121111222212211221121211222112111121211121111111111111111111111111111", "positions_angstrom": [[3.497, 2.172, 6.346], [4.709, 10.22, 8.673], [0.591, 2.062, 8.708], [7.554, 2.607, 9.454], [2.102, 1.363, 6.356], [1.678, 7.81, 5.248], [0.762, 1.745, 10.25], [3.746, 1.649, 13.995], [9.574, 1.588, 8.364], [8.228, 0.253, 10.558], [6.927, 4.031, 9.854], [9.39, 7.658, 12.164], [5.487, 3.764, 10.566], [1.025, 2.388, 5.691], [9.637, 4.157, 6.439], [4.038, 8.484, 5.9], [7.383, 0.137, 8.315], [5.687, 0.768, 6.506], [5.833, 9.27, 10.692], [4.226, 3.362, 9.638], [9.606, 6.838, 10.775], [10.448, 8.305, 8.981], [4.526, 10.223, 10.308], [7.858, 4.678, 11.008], [1.365, 6.654, 7.629], [8.922, 6.267, 8.06], [7.877, 8.25, 9.478], [2.282, 7.354, 9.815], [2.509, 8.99, 6.006], [7.572, 1.338, 15.116], [2.26, 10.498, 5.481], [3.129, 2.568, 10.496], [4.19, 7.248, 8.277], [8.236, 1.189, 9.183], [9.948, 6.637, 5.713], [6.011, 10.142, 7.647], [7.526, 5.428, 6.019], [3.582, 6.374, 9.545], [5.747, 3.474, 6.421], [3.793, 4.21, 12.879], [4.978, 2.168, 6.961], [6.025, 5.533, 12.673], [0.104, 8.672, 12.651], [4.911, 2.234, 8.604], [9.001, 5.64, 6.568], [2.853, 10.385, 10.31], [5.216, 6.1, 6.381], [1.629, 1.094, 7.905], [2.197, 1.302, 10.864], [0.963, 3.523, 8.068], [4.407, 5.716, 12.581], [9.19, 7.337, 9.265], [3.87, 3.294, 14.212], [4.109, 0.224, 13.207], [7.472, 9.28, 10.679], [3.584, 4.777, 9.075], [4.166, 6.294, 11.073], [1.694, 1.184, 12.395], [6.573, 4.87, 8.474], [2.074, 9.091, 7.559], [8.476, 3.224, 13.488], [4.654, 0.63, 11.715], [9.903, 0.906, 13.799], [8.066, 8.602, 12.04], [8.952, 2.016, 14.544], [6.244, 4.941, 6.867], [4.938, 7.596, 6.909], [1.471, 7.997, 8.554], [6.199, 8.6, 7.181], [1.042, 6.544, 6.03], [1.518, 5.007, 5.746], [0.704, 3.779, 6.466], [10.192, 8.783, 20.591], [3.679, 2.99, 18.727], [6.472, 6.516, 22.937], [9.972, 3.993, 22.747], [6.485, 3.762, 20.631], [8.222, 5.4, 23.229], [8.218, 9.28, 24.682], [9.405, 4.691, 18.822], [6.472, 3.991, 22.745], [6.516, 10.447, 19.093], [2.972, 6.515, 22.938], [9.065, 6.421, 13.209], [4.722, 5.401, 23.229], [1.22, 0.153, 23.214], [8.225, 6.841, 24.749], [1.2, 9.292, 18.239], [9.971, 1.272, 22.929], [3.499, 7.908, 18.905], [8.311, 7.946, 20.729], [9.786, 2.302, 18.807], [3.036, 0.349, 19.182], [4.719, 9.28, 24.686], [4.722, 6.84, 24.752], [1.17, 4.983, 21.082], [6.469, 9.244, 22.733], [4.72, 4.027, 24.698], [9.972, 6.518, 22.927], [4.72, 1.585, 24.743], [9.972, 9.246, 22.731], [6.473, 7.99, 24.319], [2.956, 4.123, 17.307], [4.784, 10.399, 21.002], [2.972, 9.241, 22.732], [8.161, 6.423, 19.334], [9.998, 3.792, 20.61], [1.313, 2.565, 20.384], [10.067, 7.344, 18.957], [1.221, 5.401, 23.227], [9.972, 7.988, 24.314], [1.222, 4.027, 24.7], [1.221, 1.584, 24.745], [7.891, 6.6, 17.293], [2.972, 7.99, 24.32], [2.971, 1.267, 22.927], [1.505, 7.804, 20.559], [4.869, 1.302, 19.257], [9.972, 2.734, 24.327], [6.471, 2.733, 24.325], [1.22, 5.02, 17.748], [1.055, 0.959, 19.135], [8.22, 4.026, 24.701], [8.285, 5.189, 21.061], [2.97, 3.991, 22.744], [4.742, 7.829, 21.07], [6.606, 2.474, 19.048], [4.72, 0.151, 23.213], [1.217, 6.839, 24.749], [6.471, 1.268, 22.931], [8.146, 1.154, 19.542], [2.973, 3.867, 20.604], [8.221, 1.584, 24.747], [3.05, 9.226, 20.537], [1.29, 10.332, 21.023], [1.841, 7.435, 16.535], [4.69, 5.18, 21.12], [1.22, 9.279, 24.685], [1.609, 6.991, 18.609], [8.221, 0.154, 23.214], [7.98, 10.49, 21.173], [4.619, 8.434, 16.044], [6.512, 9.1, 20.633], [2.971, 2.733, 24.323], [3.115, 5.464, 19.199], [6.325, 5.249, 19.26], [9.616, 8.062, 15.547], [5.712, 1.351, 15.317], [6.367, 7.658, 19.153], [5.108, 1.192, 16.982], [4.136, 5.705, 16.744], [9.812, 10.41, 19.5], [10.328, 3.608, 17.37], [4.744, 2.618, 20.881], [4.816, 6.589, 19.653], [1.378, 2.503, 17.473], [1.272, 10.075, 15.216], [0.936, 10.239, 13.406], [2.882, 9.681, 13.246], [5.408, 3.193, 14.828], [2.838, 3.712, 15.341], [3.572, 7.138, 15.669], [9.928, 5.122, 16.046], [9.622, 0.038, 16.926], [3.83, 6.66, 13.759], [0.233, 9.244, 16.6], [9.612, 2.658, 15.867], [7.373, 5.402, 14.787], [8.29, 2.634, 20.936], [8.701, 6.394, 15.727], [5.37, 10.345, 14.162], [7.765, 4.934, 12.982]]}, "structure_after_r2SCAN": {"cell_angstrom": [10.5, 10.5, 30.0], "elements": "O O Si O Si O O O O O Si Si O O O O O O O Si O O Si O O O O O Si O O O O Si O Si O Si O O Si O O O Si O O O Si O Si Si Si Si Si O O O O O O O O O Si Si Si Si O Si O Si Hf O O O Hf Hf O O O O O O Hf Hf O O O O O O O O O O O O O O O Hf Hf O O Hf Hf O O Hf Hf O O O Hf O O Hf Hf Hf O Hf O O O O O Hf O O Hf Hf O Hf O O O O Hf Hf O O Hf Hf O O O Nb O O O O Nb O Nb O O Nb O O O Nb O O O Nb O O O Nb O Nb", "tags": "0001001101111000001110110011010100000101011001001011111111001111100000001122122121212221211112212222221121111222212211221121211222112111121211121111111111111111111111111111", "positions_angstrom": [[3.497, 2.172, 6.346], [4.709, 10.22, 8.673], [0.591, 2.062, 8.708], [7.548, 2.602, 9.422], [2.102, 1.363, 6.356], [1.678, 7.81, 5.248], [0.792, 1.72, 10.246], [3.917, 1.872, 13.841], [9.574, 1.588, 8.364], [8.244, 0.261, 10.551], [6.961, 4.032, 9.854], [9.539, 7.725, 12.12], [5.528, 3.759, 10.567], [1.025, 2.388, 5.691], [9.637, 4.157, 6.439], [4.038, 8.484, 5.9], [7.383, 0.137, 8.315], [5.687, 0.768, 6.506], [5.871, 9.283, 10.709], [4.252, 3.371, 9.656], [9.654, 6.831, 10.758], [10.448, 8.305, 8.981], [4.568, 10.237, 10.305], [7.922, 4.656, 10.985], [1.365, 6.654, 7.629], [8.922, 6.267, 8.06], [7.885, 8.24, 9.493], [2.288, 7.344, 9.814], [2.509, 8.99, 6.006], [8.106, 1.564, 15.162], [2.26, 10.498, 5.481], [3.136, 2.578, 10.481], [4.19, 7.248, 8.277], [8.236, 1.189, 9.183], [9.948, 6.637, 5.713], [6.011, 10.142, 7.647], [7.526, 5.428, 6.019], [3.62, 6.408, 9.551], [5.747, 3.474, 6.421], [4.037, 4.436, 12.676], [4.978, 2.168, 6.961], [6.283, 5.783, 12.68], [0.294, 8.68, 12.569], [4.911, 2.234, 8.604], [9.001, 5.64, 6.568], [2.894, 10.36, 10.326], [5.216, 6.1, 6.381], [1.629, 1.094, 7.905], [2.235, 1.292, 10.855], [0.963, 3.523, 8.068], [4.675, 5.939, 12.478], [9.196, 7.331, 9.266], [4.352, 3.445, 13.908], [4.311, 0.424, 13.164], [7.511, 9.282, 10.696], [3.598, 4.801, 9.141], [4.396, 6.484, 10.974], [1.86, 1.157, 12.401], [6.573, 4.87, 8.474], [2.074, 9.091, 7.559], [8.932, 3.325, 13.375], [4.742, 0.742, 11.61], [10.139, 0.906, 13.657], [8.185, 8.633, 12.034], [9.46, 2.166, 14.424], [6.244, 4.941, 6.867], [4.938, 7.596, 6.909], [1.471, 7.997, 8.554], [6.199, 8.6, 7.181], [1.042, 6.544, 6.03], [1.518, 5.007, 5.746], [0.704, 3.779, 6.466], [10.959, 9.195, 20.408], [4.402, 3.224, 18.594], [7.29, 6.762, 22.711], [10.79, 4.239, 22.522], [7.318, 3.976, 20.409], [9.04, 5.647, 23.004], [9.036, 9.526, 24.457], [10.286, 5.043, 18.612], [7.29, 4.238, 22.52], [7.244, 10.681, 18.849], [3.79, 6.762, 22.713], [9.256, 6.496, 13.192], [5.539, 5.648, 23.003], [2.038, 0.399, 22.989], [9.043, 7.087, 24.524], [1.831, 9.863, 17.985], [10.789, 1.519, 22.703], [4.201, 8.134, 18.71], [9.156, 8.201, 20.409], [10.515, 2.617, 18.443], [3.866, 0.561, 18.983], [5.537, 9.527, 24.461], [5.54, 7.086, 24.527], [1.971, 5.276, 20.852], [7.287, 9.49, 22.508], [5.538, 4.273, 24.473], [10.79, 6.765, 22.702], [5.538, 1.831, 24.518], [10.79, 9.493, 22.506], [7.29, 8.237, 24.094], [3.761, 4.391, 17.149], [5.581, 10.63, 20.795], [3.79, 9.488, 22.507], [8.93, 6.648, 19.078], [10.792, 4.051, 20.382], [2.076, 2.865, 20.174], [10.782, 7.857, 18.368], [2.038, 5.647, 23.002], [10.79, 8.235, 24.089], [2.04, 4.273, 24.474], [2.039, 1.831, 24.52], [8.531, 6.701, 17.085], [3.79, 8.236, 24.094], [3.789, 1.514, 22.702], [2.15, 8.099, 20.252], [5.653, 1.566, 19.074], [10.79, 2.981, 24.102], [7.289, 2.98, 24.1], [1.997, 5.264, 17.458], [1.965, 1.289, 18.86], [9.038, 4.273, 24.476], [9.079, 5.439, 20.828], [3.788, 4.238, 22.518], [5.513, 8.062, 20.847], [7.381, 2.722, 18.801], [5.538, 0.398, 22.988], [2.035, 7.086, 24.524], [7.289, 1.514, 22.706], [8.933, 1.348, 19.177], [3.759, 4.117, 20.42], [9.039, 1.831, 24.522], [3.836, 9.465, 20.337], [2.182, 10.589, 20.86], [2.437, 7.774, 16.456], [5.488, 5.436, 20.89], [2.038, 9.526, 24.46], [2.364, 7.168, 18.398], [9.039, 0.401, 22.988], [8.767, 10.715, 20.896], [5.189, 8.78, 15.778], [7.3, 9.353, 20.399], [3.789, 2.98, 24.098], [3.878, 5.689, 19.008], [7.119, 5.489, 19.057], [10.084, 8.176, 15.382], [6.266, 1.559, 15.09], [7.124, 7.902, 18.932], [5.629, 1.601, 16.752], [4.795, 6.101, 16.611], [10.741, 10.96, 19.553], [11.1, 3.834, 17.082], [5.57, 2.862, 20.694], [5.588, 6.824, 19.435], [2.188, 2.766, 17.22], [1.338, 10.201, 15.271], [1.149, 10.207, 13.464], [3.173, 9.797, 13.395], [5.999, 3.241, 14.133], [3.678, 4.015, 15.226], [4.114, 7.477, 15.519], [10.58, 5.287, 15.773], [9.651, -0.054, 17.28], [4.113, 6.908, 13.634], [0.425, 9.31, 16.816], [10.366, 2.756, 15.629], [7.786, 5.34, 14.805], [9.114, 2.863, 20.622], [9.254, 6.482, 15.475], [5.726, 10.641, 13.951], [7.956, 4.955, 12.988]]}, "run_times": ["melt and quench of 2 cells with the learned potential PET-MAD, 64 runs (172 atoms): 2,460 to 5,323 s each on 4 vCPUs (AMD EPYC, Intel Xeon).", "r²SCAN relaxation, 128 runs (172 atoms): 103 to 619 s each on 16 vCPUs (AMD EPYC, Intel Xeon).", "HSE06 single point, 4 runs (172 atoms): 422 to 573 s each on 16 vCPUs (AMD EPYC)."]}